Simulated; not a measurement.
{"formula": "Sr4BiSbO", "space_group": "Cmcm", "property": "electric field gradients and quadrupole couplings", "method": {"name": "r²SCAN+rVV10", "program": "dft", "known_error": "In our tests on 74 crystals, 83 quadrupole couplings of various elements lay typically 10% from the measured ones, and within 25% four times in five, though small ones can be far off."}, "notes": ["The gradients are for atoms at rest. Vzz is the tensor's principal value of largest size. A coupling is the size of eQVzz/h, for the isotope's tabulated quadrupole moment Q (Stone, IAEA, INDC(NDS)-0833, 2021, and for Bi arXiv:2503.19488). A site's number counts its element's sites in the structure's order. The gradients are calculated with harder PAW data than usual, which can change the gradients at elements other than Bi by about a tenth.", "Spin–orbit coupling is left out, which can move the gradients at and beside Bi and Sb. In our tests it moved some heavy elements' by next to nothing, and Bi's in Bi₂Se₃ by over half.", "The remaining notes are on the crystal's structure and ground state.", "Without spin–orbit coupling, the gap in r²SCAN+rVV10 of a compound of Pb, Bi or Po can be far wider than the real one, as it is in PbTe and Bi₂Te₃.", "With spin–orbit coupling a gap in r²SCAN+rVV10 is usually too narrow, so it needn't be nearer the real one than the gap without."], "caution": "Some of these results are doubtful; see the notes after them.", "structure": {"cell": {"a": 7.036, "b": 17.355, "c": 7.04}, "sites": [["Sr", "4c", 0, 0.079, 0.25], ["Sr", "4c", 0, 0.4147, 0.25], ["Sr", "8d", 0.25, 0.25, 0], ["Bi", "4c", 0, 0.6101, 0.25], ["Sb", "4c", 0, 0.887, 0.25], ["O", "4c", 0, 0.2545, 0.25]], "relaxed_in": "r²SCAN+rVV10", "starting_structure": "a calculated one from the Alexandria database"}, "values": {"sites": {"Sr1": {"Vzz_1e21_V_per_m2": 0.38, "asymmetry": 0.8, "isotope": "87Sr", "quadrupole_coupling_size_MHz": 2.82, "highest_NQR_line_MHz": 0.444}, "Sr2": {"Vzz_1e21_V_per_m2": -2.23, "asymmetry": 0.14, "isotope": "87Sr", "quadrupole_coupling_size_MHz": 16.5, "highest_NQR_line_MHz": 2.74}, "Sr3": {"Vzz_1e21_V_per_m2": -10.9, "asymmetry": 0.21, "isotope": "87Sr", "quadrupole_coupling_size_MHz": 80.2, "highest_NQR_line_MHz": 13.3}, "Bi": {"Vzz_1e21_V_per_m2": -7.01, "asymmetry": 0.65, "Vzz_axis": "along b (towards a neighbouring Sr)", "isotope": "209Bi", "quadrupole_coupling_size_MHz": 71.5, "highest_NQR_line_MHz": 11.5}, "Sb": {"Vzz_1e21_V_per_m2": -3.86, "asymmetry": 0.57, "isotope": "121Sb", "quadrupole_coupling_size_MHz": 50.7, "highest_NQR_line_MHz": 14.4}, "O": {"Vzz_1e21_V_per_m2": 4.0, "asymmetry": 0.0, "isotope": "17O", "quadrupole_coupling_size_MHz": 2.48, "highest_NQR_line_MHz": 0.743}}}, "ground_state": {"method": "r²SCAN+rVV10", "program": "dft", "energy_above_hull_meV_per_atom": 1, "magnetic_order": "none"}, "notes_on_the_results": {"notes": ["By Löwdin's projections, Bi's p orbital along the axis of Vzz holds 1.34 electrons, and the two across it 1.33 each on average. These counts move charge from anions to cations, so they compare only between sites with like neighbours, and to about 0.03 electron. In our tests an imbalance of under 0.2 electron followed the gradient poorly.", "Where the asymmetry is near 1, Vzz's sign and axis say little."]}, "run_times": {"this_property": ["r²SCAN+rVV10 single point with electric field gradients (14 atoms, 120 k-points, 800 eV cutoff): 35 s on 16 vCPUs (AMD EPYC).", "r²SCAN+rVV10 single point (14 atoms, 120 k-points): 12 s on 16 vCPUs (AMD EPYC).", "Together these used 13 vCPU-minutes."]}}